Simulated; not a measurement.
{"formula": "Y2Ni4AuAs3", "space_group": "P-4m2", "property": "plasma frequency and Fermi velocity", "method": {"name": "r²SCAN", "program": "The DFT code and BoltzTraP2 26.3.1", "known_error": "In our tests on 28 metals, its plasma frequencies missed the measured ones by 13% in the median and were mostly too high, most of all in the magnets Fe and FeSn, at 1.7 and 2.6 times the measured."}, "notes": ["BoltzTraP2 interpolated the bands from 780 irreducible k-points. The sums over the Fermi surface are at 300 K, without spin–orbit coupling. The plasma frequency is Drude's, unscreened. All electrons are taken to have one mean free path λ, which isn't calculated. Correlations that make electrons heavier are left out."], "structure": {"cell": {"a": 4.069, "c": 9.76}, "sites": [["Y", "2g", 0, 0.5, 0.242], ["Ni", "1a", 0, 0, 0], ["Ni", "1b", 0.5, 0.5, 0], ["Ni", "2g", 0, 0.5, 0.641], ["Au", "1c", 0.5, 0.5, 0.5], ["As", "1d", 0, 0, 0.5], ["As", "2g", 0, 0.5, 0.8721]], "relaxed_in": "r²SCAN", "starting_structure": "a calculated one from the Alexandria database"}, "values": {"plasma_frequency_eV": 3.81, "rms_fermi_velocity_1e5_m_per_s": 4.02, "resistivity_times_mean_free_path_1e-16_ohm_m2": 14.8, "lowest_plasma_frequency_eV": 2.7, "highest_plasma_frequency_eV": 4.25, "resistivity_times_mean_free_path_along_best_axis_1e-16_ohm_m2": 12.2, "resistivity_times_mean_free_path_along_worst_axis_1e-16_ohm_m2": 25.7}, "ground_state": {"method": "r²SCAN", "program": "dft", "energy_above_hull_meV_per_atom": 87, "magnetic_order": "none"}, "notes_on_the_results": {"notes": ["The plasma frequency is 4.25 eV in the ab plane and 2.70 along c, with a root mean square of 3.81. On their own k-mesh, these sums have 0.55 states per eV and atom at the Fermi level.", "The resistivity times λ is 12.2 × 10⁻¹⁶ Ω m² in the ab plane and 25.7 along c, with a harmonic mean of 14.8."]}, "run_times": {"this_property": ["r²SCAN single point with band energies (10 atoms, 294 k-points, bands at 56 k-points): 24 s on 4 vCPUs (Intel Xeon).", "r²SCAN single point with band energies, 6 runs (10 atoms, 294 k-points): from 14 s (bands at 135 k-points) to 39 s (bands at 320 k-points) on 16 vCPUs, summing to 2.6 min.", "BoltzTraP2, band interpolation and Boltzmann transport, 4 runs (10 atoms, 7 bands): from 4 s (135 irreducible k-points) to 6 s (780 irreducible k-points) on 4 vCPUs (AMD EPYC), summing to 19 s.", "Together these used 45 vCPU-minutes."]}}